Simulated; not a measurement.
{"formula": "BaAu8Zn4", "space_group": "I4/mmm", "property": "plasma frequency and Fermi velocity", "method": {"name": "r²SCAN", "program": "The DFT code and BoltzTraP2 26.3.1", "known_error": "In our tests on 28 metals, its plasma frequencies missed the measured ones by 13% in the median and were mostly too high, most of all in the magnets Fe and FeSn, at 1.7 and 2.6 times the measured."}, "notes": ["BoltzTraP2 interpolated the bands from 574 irreducible k-points. The sums over the Fermi surface are at 300 K, without spin–orbit coupling. The plasma frequency is Drude's, unscreened. All electrons are taken to have one mean free path λ, which isn't calculated. Correlations that make electrons heavier are left out."], "structure": {"cell": {"a": 9.356, "c": 5.415}, "sites": [["Ba", "2a", 0, 0, 0], ["Au", "8i", 0.342, 0, 0], ["Au", "8j", 0.2749, 0.5, 0], ["Zn", "8f", 0.25, 0.25, 0.25]], "relaxed_in": "r²SCAN", "starting_structure": "a calculated one from the Alexandria database"}, "values": {"plasma_frequency_eV": 5.28, "rms_fermi_velocity_1e5_m_per_s": 8.57, "resistivity_times_mean_free_path_1e-16_ohm_m2": 15.8, "lowest_plasma_frequency_eV": 4.81, "highest_plasma_frequency_eV": 5.5, "resistivity_times_mean_free_path_along_best_axis_1e-16_ohm_m2": 14.7, "resistivity_times_mean_free_path_along_worst_axis_1e-16_ohm_m2": 18.7}, "ground_state": {"method": "r²SCAN", "program": "dft", "energy_above_hull_meV_per_atom": 57, "magnetic_order": "none"}, "notes_on_the_results": {"notes": ["The plasma frequency is 5.50 eV in the ab plane and 4.81 along c, with a root mean square of 5.28. On their own k-mesh, these sums have 0.26 states per eV and atom at the Fermi level.", "The resistivity times λ is 14.7 × 10⁻¹⁶ Ω m² in the ab plane and 18.7 along c, with a harmonic mean of 15.8."]}, "run_times": {"this_property": ["r²SCAN single point with band energies (13 atoms, 180 k-points, bands at 42 k-points): 21 s on 4 vCPUs (AMD EPYC).", "r²SCAN single point with band energies, 6 runs (13 atoms, 180 k-points): from 11 s (bands at 94 k-points) to 35 s (bands at 320 k-points) on 16 vCPUs (AMD EPYC), summing to 2.8 min.", "BoltzTraP2, band interpolation and Boltzmann transport, 4 runs (13 atoms, 7 bands): from 9 s (42 irreducible k-points) to 11 s (574 irreducible k-points) on 4 vCPUs (AMD EPYC), summing to 38 s.", "Together these used 48 vCPU-minutes."]}}